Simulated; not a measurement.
{"material": "amorphous Hf₂La₂O₇ on Si₃Ge", "family": "amorphous insulators on silicon, germanium and other cubic channels", "design": {"channel": "Si3Ge", "host": "Hf", "guest": "La", "share": 0.5, "nitrogen": 0}, "what": "one periodic stack of amorphous Hf₂La₂O₇ and Si₃Ge(001), with two interfaces", "formula": "Hf20La20Ge24O86Si64", "method": "A stack is periodic, with two abrupt interfaces on Si₃Ge(001), and has no native oxide, interlayer, hydrogen or fixed charge. The insulator has just enough extra anions to take the electrons of the faces' cut bonds. The channel is an unstrained, ordered cell of eight atoms, and not a random alloy. The insulator was melted and quenched between the faces by the learned potential PET-MAD, with every mass set to 25 u, under restraints that keep the channel whole, its back bonds free of anions, the anions apart and the film unpolarised. Then r²SCAN relaxed it for up to about eight steps at one k-point, with the channel's inner planes held, and lined up the two sides by the potentials at their atoms. The insulator's edges are medians over 6 cells of the glass alone, which PET-MAD quenched and r²SCAN relaxed. They are from PBE0 with 1/ε∞ of exact exchange, in one snapshot of PET-MAD's zero-point and 300 K vibrations. The channel's edges are HSE06's at r²SCAN's lattice, with the valence edge raised as spin–orbit coupling raises r²SCAN's. The code is our DFT code, but for the channel's lattice and spin–orbit shift and the glass's ε∞, which are VASP's.", "check_against_measurements": {"summary": "This method failed its check, against internal photoemission from one group on 12 channels and photoemission from seven groups on silicon. Between channels, a change in the insulator's conduction edge over the channel's valence edge was 0.68 eV off (root mean square), where 0.5 was allowed and predicting no change gives 0.70. A change of insulator was 0.69 eV off for electrons, against 0.64, and 0.87 for holes, against 0.92. Without silica, both were about twice as far off as predicting no change. Against internal photoemission, the conduction edges of insulators other than silica lay 0.5 eV too low on silicon, on average, and 0.5 eV too high on germanium. Barriers for holes were 0.7 eV too high on average, and Al₂O₃'s and HfO₂'s on silicon 0.9 to 2.3 eV too high. Nine of the alloy channels weren't compared, SiGe among them. The channel's gap, which the barrier for electrons subtracts, is unchecked, as are the density, the permittivity and the bonds.", "properties": {}}, "caveats": ["The potential feels no long-range field, and it sets where the ions near the interface end up, and so the interface's dipole. Melting eight pairs again in r²SCAN moved their mean barriers by up to 0.7 eV, and the standard errors leave that out.", "A stack has a gap if r²SCAN gives it over 0.3 eV at its one k-point. The others are averaged in, and the mean is unsound if they are the majority.", "By our own rule, a cell is partly crystallised if its cations' strongest Bragg peak is over half a perfect crystal's. Glassy ones have 0.15 to 0.4 of it, and some lie between.", "The hybrid's gaps of these glasses can miss those of real films by about 2 eV either way. Silica's is 9.9 eV against a measured 8.9 (Afanas'ev and Stesmans, 2000)."], "against_photoemission": "This very pair wasn't compared. In the check's Al₂Hf₂O₇ on Si, the insulator's conduction edge over the channel's valence edge is 0.76 eV below one group's measured value, and the barrier for holes is 1.77 eV above one group's measured value. In the check's AlLaO₃ on Si, the insulator's conduction edge over the channel's valence edge is within 0.1 eV of one group's measured value, and the barrier for holes is 0.36 eV above what follows from that group's gap of the insulator. In the check's HfO₂ on Si, the insulator's conduction edge over the channel's valence edge is 0.65 eV below the median of 3 series of measurements (whose values span 0.1 eV), and the barrier for holes is 1.12 eV above the median of 6 series of measurements (whose values span 0.6 eV). In the check's Hf₀.₇Si₀.₃O₂ on Si, the insulator's conduction edge over the channel's valence edge is 0.37 eV below the median of 2 series of measurements (whose values span 0.5 eV), and the barrier for holes is 1.20 eV above the median of 2 series of measurements (whose values span 0.6 eV). In the check's Hf₀.₉Si₀.₁O₂ on Si, the insulator's conduction edge over the channel's valence edge is 0.25 eV below one group's measured value, and the barrier for holes is 0.63 eV above one group's measured value. In the check's LaLuO₃ on Si, the insulator's conduction edge over the channel's valence edge is 0.12 eV below one group's measured value, and the barrier for holes is 0.21 eV above what follows from that group's gap of the insulator. In the check's LaScO₃ on Si, the insulator's conduction edge over the channel's valence edge is 0.18 eV below one group's measured value, and the barrier for holes is within 0.1 eV of what follows from that group's gap of the insulator. This design may miss by another amount.", "this_stack": {"electron_barrier_ev": 2.01, "hole_barrier_ev": 2.842, "r2scan_gap_at_one_k_point_ev": 1.137}, "mean_of_all_stacks": {"electron_barrier_ev": 1.914, "hole_barrier_ev": 2.938, "percent_with_a_gap": 90.0}, "partly_crystallised": false, "strongest_bragg_peak_of_the_cations": 0.261, "mean_atom_of_the_channel_faces": {"bonds_to_insulator_anions": 2.062, "bonds_to_insulator_cations": 0.0, "bonds_along_the_face": 0.0, "share_with_under_four_bonds": 0.0}, "largest_force_left_ev_angstrom": 0.295, "quench_ps": 14.1, "structure_from_learned_potential": {"lattice_angstrom": [[10.99, 0.0, 0.0], [0.0, 10.99, 0.0], [0.0, 0.0, 31.746]], "sites_fractional": [["Si", 0.0184, 0.0304, 0.4387], ["Si", 0.2307, 0.226, 0.4344], ["Si", 0.9825, 0.4817, 0.4329], ["Si", 0.2719, 0.7677, 0.4364], ["Si", 0.4697, 0.98, 0.4355], ["Si", 0.7776, 0.2783, 0.4372], ["Si", 0.5224, 0.5337, 0.435], ["Si", 0.745, 0.7254, 0.4352], ["Ge", 0.1228, 0.3677, 0.3908], ["Si", 0.372, 0.1223, 0.391], ["Ge", 0.1189, 0.8738, 0.3955], ["Si", 0.3796, 0.6328, 0.3906], ["Ge", 0.6218, 0.3739, 0.3949], ["Si", 0.8783, 0.1322, 0.3932], ["Ge", 0.625, 0.8727, 0.3946], ["Si", 0.8773, 0.6217, 0.3893], ["Si", 0.998, 0.2487, 0.3459], ["Ge", 0.2464, 0.9977, 0.3472], ["Si", 0.9995, 0.7507, 0.3478], ["Ge", 0.2516, 0.5009, 0.348], ["Si", 0.4982, 0.2488, 0.3486], ["Ge", 0.7515, 0.0017, 0.3492], ["Si", 0.503, 0.7528, 0.3466], ["Ge", 0.7476, 0.4975, 0.3467], ["Si", 0.1236, 0.1264, 0.3029], ["Si", 0.3764, 0.3736, 0.3029], ["Si", 0.1236, 0.6264, 0.3029], ["Si", 0.3764, 0.8736, 0.3029], ["Si", 0.6236, 0.1264, 0.3029], ["Si", 0.8764, 0.3736, 0.3029], ["Si", 0.6236, 0.6264, 0.3029], ["Si", 0.8764, 0.8736, 0.3029], ["Si", 0.9986, 0.0014, 0.2606], ["Si", 0.2514, 0.2486, 0.2606], ["Si", 0.9986, 0.5014, 0.2606], ["Si", 0.2514, 0.7486, 0.2606], ["Si", 0.4986, 0.0014, 0.2606], ["Si", 0.7514, 0.2486, 0.2606], ["Si", 0.4986, 0.5014, 0.2606], ["Si", 0.7514, 0.7486, 0.2606], ["Ge", 0.1236, 0.3736, 0.2173], ["Si", 0.3764, 0.1264, 0.2173], ["Ge", 0.1236, 0.8736, 0.2173], ["Si", 0.3764, 0.6264, 0.2173], ["Ge", 0.6236, 0.3736, 0.2173], ["Si", 0.8764, 0.1264, 0.2173], ["Ge", 0.6236, 0.8736, 0.2173], ["Si", 0.8764, 0.6264, 0.2173], ["Si", 0.9986, 0.2486, 0.1731], ["Ge", 0.2514, 0.0014, 0.1731], ["Si", 0.9986, 0.7486, 0.1731], ["Ge", 0.2514, 0.5014, 0.1731], ["Si", 0.4986, 0.2486, 0.1731], ["Ge", 0.7514, 0.0014, 0.1731], ["Si", 0.4986, 0.7486, 0.1731], ["Ge", 0.7514, 0.5014, 0.1731], ["Si", 0.1236, 0.1264, 0.1298], ["Si", 0.3764, 0.3736, 0.1298], ["Si", 0.1236, 0.6264, 0.1298], ["Si", 0.3764, 0.8736, 0.1298], ["Si", 0.6236, 0.1264, 0.1298], ["Si", 0.8764, 0.3736, 0.1298], ["Si", 0.6236, 0.6264, 0.1298], ["Si", 0.8764, 0.8736, 0.1298], ["Si", 0.0081, 0.9937, 0.0873], ["Si", 0.2553, 0.2446, 0.0849], ["Si", 0.0056, 0.4973, 0.0871], ["Si", 0.2506, 0.7461, 0.0864], ["Si", 0.4976, 0.0041, 0.0865], ["Si", 0.7486, 0.2495, 0.0877], ["Si", 0.5083, 0.4944, 0.0889], ["Si", 0.75, 0.7473, 0.0889], ["Ge", 0.1273, 0.3683, 0.0406], ["Si", 0.3824, 0.1259, 0.0388], ["Ge", 0.1214, 0.8622, 0.0395], ["Si", 0.3895, 0.6229, 0.0479], ["Ge", 0.6113, 0.3576, 0.0419], ["Si", 0.8873, 0.129, 0.0492], ["Ge", 0.6218, 0.8702, 0.0459], ["Si", 0.8757, 0.6228, 0.048], ["Si", 0.9774, 0.2607, 0.0006], ["Ge", 0.2683, 0.9746, 0.9951], ["Si", 0.9703, 0.7484, 0.9995], ["Ge", 0.2882, 0.4822, 0.0025], ["Si", 0.4841, 0.245, 0.9835], ["Ge", 0.7813, 0.9806, 0.009], ["Si", 0.4835, 0.7624, 0.0018], ["Ge", 0.7687, 0.4807, 0.0042], ["O", 0.0439, 0.5334, 0.4756], ["O", 0.1278, 0.6298, 0.5686], ["O", 0.9648, 0.1972, 0.827], ["O", 0.6299, 0.8002, 0.8547], ["O", 0.9561, 0.2235, 0.5354], ["La", 0.4718, 0.6338, 0.6436], ["O", 0.8464, 0.2655, 0.6096], ["Hf", 0.9899, 0.0026, 0.8216], ["O", 0.4808, 0.2702, 0.7129], ["O", 0.8729, 0.3892, 0.4477], ["O", 0.4733, 0.1354, 0.9468], ["O", 0.029, 0.8143, 0.8252], ["Hf", 0.5781, 0.6743, 0.7396], ["La", 0.3315, 0.1057, 0.8879], ["O", 0.5557, 0.7082, 0.9613], ["O", 0.0896, 0.8902, 0.5552], ["O", 0.4119, 0.7582, 0.7042], ["Hf", 0.0299, 0.3151, 0.5898], ["O", 0.1126, 0.0528, 0.7737], ["O", 0.9598, 0.1228, 0.6877], ["O", 0.591, 0.9388, 0.6235], ["O", 0.8125, 0.5134, 0.8577], ["La", 0.0199, 0.725, 0.5115], ["O", 0.3833, 0.3562, 0.9781], ["O", 0.2224, 0.9869, 0.9414], ["O", 0.4661, 0.6104, 0.7892], ["O", 0.649, 0.8336, 0.5427], ["O", 0.2433, 0.4912, 0.8289], ["O", 0.0151, 0.1848, 0.9595], ["O", 0.2996, 0.559, 0.9533], ["La", 0.5248, 0.1343, 0.6111], ["La", 0.5139, 0.9583, 0.6988], ["Hf", 0.3405, 0.4075, 0.711], ["O", 0.6527, 0.7782, 0.6921], ["Hf", 0.856, 0.0994, 0.6409], ["O", 0.361, 0.0461, 0.7446], ["O", 0.8519, 0.9058, 0.648], ["Hf", 0.4628, 0.2014, 0.7712], ["O", 0.8163, 0.7747, 0.4763], ["O", 0.6855, 0.4538, 0.5607], ["La", 0.8534, 0.8103, 0.7126], ["O", 0.2287, 0.5523, 0.7245], ["Hf", 0.9979, 0.0444, 0.5484], ["O", 0.862, 0.7391, 0.8949], ["La", 0.006, 0.4849, 0.7106], ["O", 0.9192, 0.445, 0.5645], ["Hf", 0.2722, 0.9631, 0.7941], ["O", 0.3598, 0.3647, 0.7752], ["O", 0.6162, 0.0514, 0.8726], ["La", 0.5223, 0.5025, 0.9327], ["Hf", 0.7809, 0.2953, 0.5457], ["O", 0.1607, 0.8885, 0.6824], ["La", 0.7026, 0.828, 0.9221], ["O", 0.8124, 0.4982, 0.6609], ["La", 0.1801, 0.0956, 0.6879], ["O", 0.3283, 0.1575, 0.8145], ["O", 0.0495, 0.1247, 0.605], ["La", 0.7127, 0.9975, 0.5013], ["O", 0.1788, 0.9859, 0.8494], ["O", 0.8714, 0.8562, 0.9838], ["O", 0.7277, 0.0313, 0.9579], ["O", 0.5262, 0.036, 0.4776], ["Hf", 0.8082, 0.5448, 0.6013], ["O", 0.6526, 0.6635, 0.6043], ["O", 0.245, 0.6716, 0.6452], ["O", 0.9589, 0.9954, 0.485], ["La", 0.0727, 0.7893, 0.62], ["Hf", 0.9853, 0.2044, 0.8966], ["O", 0.2849, 0.7395, 0.855], ["Hf", 0.4583, 0.7433, 0.8336], ["O", 0.6345, 0.6292, 0.4523], ["O", 0.0181, 0.6924, 0.6948], ["O", 0.3904, 0.5742, 0.5732], ["O", 0.6086, 0.0914, 0.7724], ["O", 0.8166, 0.9381, 0.8034], ["Hf", 0.2276, 0.7331, 0.7083], ["O", 0.1909, 0.3008, 0.7194], ["O", 0.6864, 0.1469, 0.663], ["La", 0.7876, 0.3342, 0.818], ["O", 0.7575, 0.5449, 0.9511], ["Hf", 0.4355, 0.4502, 0.827], ["O", 0.1316, 0.1221, 0.4509], ["O", 0.5699, 0.3273, 0.8092], ["O", 0.3833, 0.8589, 0.986], ["O", 0.3812, 0.0662, 0.6548], ["O", 0.0673, 0.6169, 0.874], ["La", 0.846, 0.695, 0.8203], ["Hf", 0.6613, 0.1576, 0.9203], ["La", 0.1595, 0.2736, 0.7968], ["O", 0.0141, 0.5784, 0.7837], ["O", 0.7429, 0.2301, 0.4841], ["O", 0.2811, 0.3001, 0.4737], ["O", 0.407, 0.3677, 0.8828], ["Hf", 0.7263, 0.8397, 0.5992], ["O", 0.0137, 0.6715, 0.9586], ["Hf", 0.9069, 0.5575, 0.9104], ["O", 0.6663, 0.1625, 0.5585], ["La", 0.6919, 0.3504, 0.6974], ["O", 0.4595, 0.5089, 0.4808], ["O", 0.6049, 0.3052, 0.955], ["La", 0.2004, 0.449, 0.9003], ["La", 0.25, 0.4838, 0.5026], ["O", 0.0806, 0.4315, 0.6378], ["O", 0.8796, 0.3668, 0.9906], ["O", 0.5316, 0.5209, 0.7059], ["La", 0.1019, 0.8336, 0.8998], ["O", 0.4281, 0.9355, 0.8307], ["O", 0.2321, 0.7877, 0.7718], ["La", 0.565, 0.6259, 0.5332], ["O", 0.7521, 0.6542, 0.7554], ["O", 0.8802, 0.7104, 0.5889], ["Hf", 0.2266, 0.5165, 0.6062], ["O", 0.3734, 0.8718, 0.449], ["O", 0.3552, 0.4417, 0.6485], ["Hf", 0.6316, 0.9608, 0.8157], ["O", 0.4972, 0.5895, 0.8683], ["O", 0.9935, 0.3963, 0.9085], ["O", 0.8432, 0.9871, 0.5713], ["O", 0.7975, 0.2389, 0.8915], ["O", 0.5607, 0.8304, 0.7757], ["O", 0.2226, 0.7064, 0.4794], ["O", 0.1621, 0.2395, 0.8793], ["Hf", 0.1523, 0.6526, 0.8155], ["O", 0.1926, 0.3733, 0.5659], ["O", 0.8334, 0.3659, 0.7474], ["O", 0.965, 0.0171, 0.8848]]}, "structure_after_r2scan": {"lattice_angstrom": [[10.99, 0.0, 0.0], [0.0, 10.99, 0.0], [0.0, 0.0, 31.746]], "sites_fractional": [["Si", 0.0193, 0.0307, 0.436], ["Si", 0.2295, 0.2293, 0.433], ["Si", 0.9781, 0.4842, 0.4319], ["Si", 0.2703, 0.7682, 0.4346], ["Si", 0.4659, 0.9827, 0.4361], ["Si", 0.7754, 0.279, 0.4358], ["Si", 0.5184, 0.5335, 0.4318], ["Si", 0.7389, 0.7271, 0.4334], ["Ge", 0.1208, 0.3719, 0.3904], ["Si", 0.372, 0.1248, 0.391], ["Ge", 0.1171, 0.873, 0.3943], ["Si", 0.3779, 0.6351, 0.3888], ["Ge", 0.6194, 0.373, 0.3941], ["Si", 0.8773, 0.1336, 0.3921], ["Ge", 0.6214, 0.8759, 0.3942], ["Si", 0.8744, 0.6244, 0.3888], ["Si", 0.9988, 0.2499, 0.3454], ["Ge", 0.2472, 0.9983, 0.347], ["Si", 0.9985, 0.75, 0.3468], ["Ge", 0.2514, 0.5015, 0.347], ["Si", 0.4978, 0.2481, 0.3476], ["Ge", 0.7512, 0.0023, 0.3484], ["Si", 0.5025, 0.7539, 0.3457], ["Ge", 0.7471, 0.4972, 0.3463], ["Si", 0.1236, 0.1264, 0.3029], ["Si", 0.3764, 0.3736, 0.3029], ["Si", 0.1236, 0.6264, 0.3029], ["Si", 0.3764, 0.8736, 0.3029], ["Si", 0.6236, 0.1264, 0.3029], ["Si", 0.8764, 0.3736, 0.3029], ["Si", 0.6236, 0.6264, 0.3029], ["Si", 0.8764, 0.8736, 0.3029], ["Si", 0.9986, 0.0014, 0.2606], ["Si", 0.2514, 0.2486, 0.2606], ["Si", 0.9986, 0.5014, 0.2606], ["Si", 0.2514, 0.7486, 0.2606], ["Si", 0.4986, 0.0014, 0.2606], ["Si", 0.7514, 0.2486, 0.2606], ["Si", 0.4986, 0.5014, 0.2606], ["Si", 0.7514, 0.7486, 0.2606], ["Ge", 0.1236, 0.3736, 0.2173], ["Si", 0.3764, 0.1264, 0.2173], ["Ge", 0.1236, 0.8736, 0.2173], ["Si", 0.3764, 0.6264, 0.2173], ["Ge", 0.6236, 0.3736, 0.2173], ["Si", 0.8764, 0.1264, 0.2173], ["Ge", 0.6236, 0.8736, 0.2173], ["Si", 0.8764, 0.6264, 0.2173], ["Si", 0.9986, 0.2486, 0.1731], ["Ge", 0.2514, 0.0014, 0.1731], ["Si", 0.9986, 0.7486, 0.1731], ["Ge", 0.2514, 0.5014, 0.1731], ["Si", 0.4986, 0.2486, 0.1731], ["Ge", 0.7514, 0.0014, 0.1731], ["Si", 0.4986, 0.7486, 0.1731], ["Ge", 0.7514, 0.5014, 0.1731], ["Si", 0.1236, 0.1264, 0.1298], ["Si", 0.3764, 0.3736, 0.1298], ["Si", 0.1236, 0.6264, 0.1298], ["Si", 0.3764, 0.8736, 0.1298], ["Si", 0.6236, 0.1264, 0.1298], ["Si", 0.8764, 0.3736, 0.1298], ["Si", 0.6236, 0.6264, 0.1298], ["Si", 0.8764, 0.8736, 0.1298], ["Si", 0.0058, 0.9956, 0.0864], ["Si", 0.2547, 0.2453, 0.0844], ["Si", 0.0045, 0.4986, 0.0865], ["Si", 0.2466, 0.749, 0.0867], ["Si", 0.4974, 0.0039, 0.0861], ["Si", 0.7479, 0.2513, 0.0871], ["Si", 0.5069, 0.4946, 0.0884], ["Si", 0.7507, 0.7477, 0.088], ["Ge", 0.1259, 0.3704, 0.0397], ["Si", 0.3831, 0.1269, 0.038], ["Ge", 0.1213, 0.8664, 0.0379], ["Si", 0.3822, 0.6229, 0.0493], ["Ge", 0.6136, 0.3622, 0.0399], ["Si", 0.884, 0.131, 0.0474], ["Ge", 0.6211, 0.8706, 0.0447], ["Si", 0.8774, 0.6252, 0.046], ["Si", 0.9747, 0.2652, 0.9996], ["Ge", 0.2726, 0.977, 0.994], ["Si", 0.97, 0.7549, 0.9977], ["Ge", 0.2875, 0.4837, 0.0014], ["Si", 0.4854, 0.2485, 0.984], ["Ge", 0.7746, 0.9872, 0.0061], ["Si", 0.476, 0.7588, 0.0037], ["Ge", 0.7691, 0.4861, 0.0013], ["O", 0.0387, 0.5379, 0.4744], ["O", 0.1197, 0.6352, 0.5674], ["O", 0.9594, 0.2109, 0.8256], ["O", 0.5814, 0.8577, 0.8721], ["O", 0.9431, 0.2235, 0.5336], ["La", 0.467, 0.6475, 0.6432], ["O", 0.8345, 0.264, 0.6082], ["Hf", 0.9873, 0.0152, 0.8218], ["O", 0.473, 0.2871, 0.7096], ["O", 0.8708, 0.389, 0.4463], ["O", 0.4702, 0.1419, 0.9457], ["O", 0.0228, 0.8286, 0.8233], ["Hf", 0.5929, 0.704, 0.7386], ["La", 0.3282, 0.1281, 0.8858], ["O", 0.5438, 0.69, 0.9651], ["O", 0.0922, 0.8984, 0.5544], ["O", 0.4169, 0.7683, 0.7032], ["Hf", 0.0207, 0.3229, 0.5883], ["O", 0.1021, 0.0652, 0.7725], ["O", 0.9567, 0.079, 0.6853], ["O", 0.578, 0.9153, 0.6201], ["O", 0.8136, 0.518, 0.8512], ["La", 0.018, 0.7307, 0.5105], ["O", 0.3837, 0.3595, 0.9774], ["O", 0.2304, 0.9955, 0.9399], ["O", 0.464, 0.6302, 0.7857], ["O", 0.6248, 0.8589, 0.539], ["O", 0.2405, 0.5128, 0.8248], ["O", 0.0175, 0.1951, 0.9577], ["O", 0.2952, 0.5583, 0.9517], ["La", 0.4788, 0.0428, 0.5723], ["La", 0.5198, 0.0138, 0.6862], ["Hf", 0.3144, 0.4147, 0.7088], ["O", 0.6517, 0.8539, 0.7084], ["Hf", 0.8482, 0.0968, 0.6383], ["O", 0.3483, 0.0673, 0.7352], ["O", 0.8385, 0.9054, 0.6404], ["Hf", 0.4576, 0.2158, 0.7678], ["O", 0.8061, 0.7799, 0.4752], ["O", 0.6769, 0.4534, 0.5565], ["La", 0.8618, 0.8749, 0.7128], ["O", 0.2176, 0.5663, 0.721], ["Hf", 0.9973, 0.0497, 0.5459], ["O", 0.8398, 0.7418, 0.8888], ["La", 0.9639, 0.5325, 0.7124], ["O", 0.9092, 0.4438, 0.5611], ["Hf", 0.2687, 0.9796, 0.7873], ["O", 0.3454, 0.3765, 0.7716], ["O", 0.5884, 0.1061, 0.8623], ["La", 0.5154, 0.4991, 0.9296], ["Hf", 0.7663, 0.2891, 0.5457], ["O", 0.1783, 0.9016, 0.6754], ["La", 0.6934, 0.8094, 0.9295], ["O", 0.8079, 0.5043, 0.6543], ["La", 0.1823, 0.1051, 0.6762], ["O", 0.3246, 0.1641, 0.8097], ["O", 0.0441, 0.1317, 0.6037], ["La", 0.7212, 0.996, 0.4939], ["O", 0.1902, 0.9941, 0.8462], ["O", 0.8693, 0.8627, 0.9838], ["O", 0.7203, 0.0289, 0.9534], ["O", 0.5175, 0.0344, 0.4803], ["Hf", 0.8001, 0.5496, 0.5952], ["O", 0.6466, 0.6685, 0.5989], ["O", 0.2421, 0.6814, 0.642], ["O", 0.9628, 0.9925, 0.4826], ["La", 0.066, 0.7934, 0.619], ["Hf", 0.9812, 0.22, 0.8957], ["O", 0.285, 0.7536, 0.8528], ["Hf", 0.4639, 0.755, 0.8357], ["O", 0.63, 0.6283, 0.4494], ["O", 0.0123, 0.7289, 0.6919], ["O", 0.3792, 0.5729, 0.5675], ["O", 0.5979, 0.0984, 0.7692], ["O", 0.8136, 0.9658, 0.8051], ["Hf", 0.233, 0.748, 0.7055], ["O", 0.1801, 0.3, 0.7144], ["O", 0.6991, 0.1367, 0.6702], ["La", 0.7744, 0.336, 0.8154], ["O", 0.7568, 0.5535, 0.9481], ["Hf", 0.4286, 0.4706, 0.8213], ["O", 0.1305, 0.1238, 0.4479], ["O", 0.5601, 0.3464, 0.8022], ["O", 0.3833, 0.8577, 0.9842], ["O", 0.3775, 0.08, 0.6329], ["O", 0.063, 0.6322, 0.8713], ["La", 0.8366, 0.7093, 0.8144], ["Hf", 0.653, 0.1614, 0.9173], ["La", 0.1492, 0.2786, 0.793], ["O", 0.0092, 0.5959, 0.7819], ["O", 0.7361, 0.2282, 0.4821], ["O", 0.2792, 0.2964, 0.474], ["O", 0.3986, 0.3815, 0.8771], ["Hf", 0.7242, 0.8402, 0.5921], ["O", 0.0079, 0.688, 0.954], ["Hf", 0.9013, 0.5694, 0.9047], ["O", 0.6491, 0.1553, 0.557], ["La", 0.6789, 0.3594, 0.6912], ["O", 0.4527, 0.5063, 0.4769], ["O", 0.6051, 0.3086, 0.9527], ["La", 0.1944, 0.4657, 0.8959], ["La", 0.2436, 0.483, 0.5014], ["O", 0.074, 0.4371, 0.6352], ["O", 0.8749, 0.3679, 0.9876], ["O", 0.5635, 0.5567, 0.6999], ["La", 0.1108, 0.8497, 0.8987], ["O", 0.4365, 0.9319, 0.8096], ["O", 0.2176, 0.8045, 0.7675], ["La", 0.5506, 0.6194, 0.5304], ["O", 0.7771, 0.6724, 0.7421], ["O", 0.8726, 0.7143, 0.5795], ["Hf", 0.2198, 0.5216, 0.6052], ["O", 0.3679, 0.8749, 0.448], ["O", 0.3507, 0.4608, 0.6485], ["Hf", 0.6245, 0.9786, 0.8164], ["O", 0.5092, 0.5957, 0.8653], ["O", 0.9901, 0.409, 0.9065], ["O", 0.8395, 0.9874, 0.5638], ["O", 0.7944, 0.243, 0.8908], ["O", 0.627, 0.7949, 0.7961], ["O", 0.2212, 0.7055, 0.4774], ["O", 0.158, 0.2544, 0.8754], ["Hf", 0.1476, 0.6732, 0.813], ["O", 0.1814, 0.3787, 0.5636], ["O", 0.8153, 0.3809, 0.7441], ["O", 0.9782, 0.0313, 0.8846]]}, "definitions": "The barrier for holes is the channel's valence edge less the insulator's, and that for electrons is the insulator's conduction edge less the channel's. By our own rule, the glass's valence edge passes over one filled level for every 20 anions, which in oxides usually puts it 0.2 to 0.7 eV under the highest, and with nitrogen can put it further. Its conduction edge passes over up to as many empty levels that are spread over fewer than ten atoms.", "run_times": ["r²SCAN and HSE06 on the channel's crystal in our DFT code (8 atoms): 120 s on 16 vCPUs (Intel Xeon).", "melt, quench and vibrations of the glass with PET-MAD, 6 runs (99 atoms): 818 to 2,254 s each on 4 vCPUs (AMD EPYC, Intel Xeon).", "r²SCAN relaxation of the glass in our DFT code, 6 runs (99 atoms): 129 to 934 s each on 16 vCPUs (AMD EPYC, Intel Xeon).", "levels of the glass in our DFT code, once with HSE06 and twice with dielectric-dependent PBE0, 6 runs (99 atoms): 466 to 1,230 s each on 16 vCPUs (AMD EPYC, Intel Xeon).", "melt and quench of the insulator on the channel with PET-MAD, 10 runs (214 atoms): 707 to 1,330 s each on 16 vCPUs (AMD EPYC, Intel Xeon).", "r²SCAN relaxation of the stack in our DFT code, 10 runs (214 atoms): 300 to 635 s each on 16 vCPUs (AMD EPYC, Intel Xeon)."]}